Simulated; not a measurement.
{"material": "amorphous SiO₂/largely crystalline HfO₂ with an oxide layer of 75% Sr and 25% Sc", "family": "dipole layers between amorphous silica and largely crystalline hafnia", "design": {"dopant": "Sc", "codopant": "Sr", "share": 75}, "added_cations_1e14_per_cm2": {"Sc": 1.81, "Sr": 5.44}, "method": "Learned potentials made this structure. NEP89 quenched the two films, and PET-MAD relaxed them, and then, with every mass set to 25 u, melted the middle of the stack at 5000 K, held it at 3200 K for 4.5 ps, cooled it to 1400 K in 9 ps and then to 100 K, and relaxed it. r²SCAN at 500 eV (PAW, Γ point, dipole correction) then relaxed it for up to 12 steps, towards 0.12 eV/Å. Atoms tagged 0 stayed where the potentials put them, and those tagged 2 moved as one body. The undoped stacks' and crystalline oxides' values were calculated beforehand in the DFT code, with the same PAW files. A threshold shift is the vacuum step of a blank, which is the same stack with a layer of HfO₂, less this stack's.", "check_against_measurements": "This method missed its check: for six elements, differences between mean shifts were 0.32 V off, where 0.25 was allowed and predicting no change gives 0.44. That supports a large change's direction, and not its size. The other quantities are unchecked. Measured with Sc alone, in other stacks: −0.05 V for a whole film of its oxide, with fixed charge taken out (Adachi et al., ECS Transactions 11(4), 157, 2007). Measured with Sr alone, in other stacks: the most negative of five caps of unknown dose (Kirsch et al., Applied Physics Letters, 2008), whose shifts were 0.25 to 0.6 V in size (Sivasubramani et al., VLSI Symposium 2007).", "limits": "There is no silicon channel, gate metal or fixed charge, and the layer was put at the interface by hand. The potentials have no explicit long-range electrostatics. PET-MAD's energies favour large dipoles more than r²SCAN's do, so it probably exaggerates differences between layers. The slab's free faces can set its gap. The melt's height is fixed by an assumed volume for each oxide, which the added thickness mostly repeats.", "note": "This is one small glass. Its step scatters from glass to glass by 0.6 to 1.2 V, depending on the layer, so only the mean of many is a prediction. A state's shares are as the DFT code divides it among the atoms, and another division would give other shares.", "zero_of_the_shifts": "The blank only adds HfO₂ to HfO₂, which should shift nothing, yet its vacuum step lies 0.26 ± 0.05 V from that of the stack with no layer, for an unknown cause. So the zero of these shifts is unsure by about that much, and those from the blank were mostly more negative than the measured ones.", "threshold_shift_of_all_cells_V": {"mean": -0.955, "standard_error": 0.077, "cells": 127, "mean_from_the_stack_with_no_layer": -0.691}, "r2SCAN": {"vacuum_step_hafnia_less_silica_eV": -0.323, "slab_gap_eV": 4.011, "highest_filled_state_shares": {"O": 0.94, "Si": 0.0, "Hf": 0.02, "Sc": 0.0, "Sr": 0.03}, "lowest_empty_state_shares": {"O": 0.6, "Si": 0.13, "Hf": 0.1, "Sc": 0.05, "Sr": 0.11}, "threshold_shift_V": -0.224, "largest_force_left_eV_per_angstrom": 0.404, "dopants": {"Sc": {"effective_coordination_number": 4.56, "oxygen_bond_angstrom": 2.045, "share_of_its_oxygens_on_Si": 0.11, "share_of_its_oxygens_on_Hf": 0.78}, "Sr": {"effective_coordination_number": 4.72, "oxygen_bond_angstrom": 2.51, "share_of_its_oxygens_on_Si": 0.5, "share_of_its_oxygens_on_Hf": 0.45}}, "Si_O_Si_bridges": 46, "oxygens_on_one_Si": 5, "O_O_bonds": 0}, "structure_from_the_learned_potentials": {"cell_angstrom": [10.5, 10.5, 29.0], "elements": "O O Si Si O O O O O Si O O O Si Si Si O O Si O Si O O Si O Si O Si O O O O O O O Si Si O Si O Si Si Si O O O Si Si O Si O O O O Si O O Si O O O O O O Si O O O O O Si O Hf O O O O Hf Hf Hf O O O O O Hf O Hf O Hf O O O O Hf Hf O O Hf O O O Hf Hf Hf O O O O Hf O O Hf O O Hf Hf O O O O O O O O Hf O Hf O O O O Hf O O O Hf Hf O Hf O O Hf O O O O O O O Sc Sr Sr Sr Sr Sc Sr Sr O O O", "tags": "01011100010100111110101100111011011000000010000101000001101110110101001122121222111121212111222212121112122211222112112212211112111212212221121211111111111111111", "positions_angstrom": [[4.548, 9.423, 6.255], [9.856, 3.403, 9.318], [1.286, 8.733, 8.864], [0.497, 2.334, 9.794], [5.509, 10.335, 12.12], [3.724, 0.58, 10.358], [8.358, 1.677, 8.425], [8.595, 7.397, 7.718], [8.01, 4.345, 7.53], [4.477, 6.789, 10.233], [7.079, 8.586, 5.765], [10.454, 1.28, 10.9], [4.397, 6.359, 8.642], [4.321, 5.8, 7.145], [1.299, 9.026, 11.976], [4.3, 9.779, 11.275], [8.527, 8.135, 10.231], [3.635, 6.488, 13.921], [8.743, 5.034, 11.126], [0.946, 1.65, 8.407], [9.347, 7.193, 9.137], [2.76, 8.645, 8.176], [6.062, 1.307, 9.703], [5.793, 4.25, 11.468], [8.089, 6.135, 5.539], [7.242, 4.876, 6.186], [3.129, 6.434, 11.1], [4.473, 1.874, 9.748], [4.743, 8.399, 10.391], [6.336, 0.711, 5.283], [1.012, 10.397, 12.94], [1.55, 7.579, 12.872], [6.229, 2.314, 7.322], [1.805, 4.95, 12.815], [0.92, 2.52, 13.089], [0.662, 1.818, 6.796], [0.393, 9.435, 6.189], [3.767, 2.085, 8.257], [6.037, 2.273, 5.725], [2.039, 2.406, 6.22], [8.977, 3.139, 7.994], [6.831, 1.205, 8.323], [0.069, 1.169, 12.579], [0.237, 0.528, 5.89], [6.647, 10.227, 7.702], [4.456, 2.57, 5.584], [3.451, 2.866, 6.839], [8.762, 7.878, 11.889], [1.895, 8.942, 5.747], [0.998, 3.782, 12.057], [9.952, 2.892, 6.711], [6.951, 3.549, 5.213], [3.434, 4.455, 7.122], [9.718, 8.455, 5.596], [8.378, 7.651, 6.131], [4.776, 3.26, 10.564], [1.57, 3.274, 10.613], [3.227, 8.516, 6.602], [7.448, 4.037, 11.11], [9.932, 4.201, 11.879], [9.056, 1.213, 13.061], [3.613, 6.975, 6.275], [5.58, 5.788, 10.913], [3.037, 9.304, 12.178], [6.135, 9.835, 6.204], [9.076, 5.705, 9.705], [0.512, 7.299, 9.04], [7.735, 8.645, 12.841], [0.296, 9.447, 7.802], [5.799, 5.492, 6.579], [2.662, 6.39, 12.664], [1.403, 9.331, 10.337], [1.479, 0.153, 22.257], [5.314, 8.907, 21.778], [4.15, 7.259, 19.751], [0.111, 0.156, 23.73], [9.167, 8.921, 17.848], [9.316, 1.902, 23.357], [1.478, 7.153, 22.256], [9.316, 8.901, 23.36], [3.556, 2.095, 18.937], [5.709, 3.951, 13.028], [1.496, 8.901, 18.194], [5.973, 1.09, 17.71], [5.359, 7.156, 23.736], [7.976, 7.235, 17.926], [8.171, 0.152, 23.786], [5.472, 5.488, 19.619], [2.591, 1.903, 21.974], [10.362, 5.51, 19.522], [6.161, 3.563, 19.992], [6.627, 3.655, 16.032], [0.112, 7.156, 23.731], [8.171, 3.653, 23.784], [4.064, 8.901, 23.361], [6.728, 7.153, 22.262], [9.279, 7.219, 19.726], [0.064, 5.408, 21.773], [2.325, 0.33, 18.352], [7.839, 1.903, 21.974], [1.31, 7.128, 20.107], [9.267, 0.203, 19.6], [8.195, 3.921, 17.285], [1.479, 3.653, 22.257], [5.461, 8.812, 19.794], [8.17, 7.152, 23.787], [5.36, 0.155, 23.735], [7.84, 5.404, 21.973], [1.349, 5.512, 17.955], [5.413, 1.738, 19.536], [7.842, 8.902, 21.974], [5.36, 3.655, 23.736], [4.063, 5.402, 23.362], [9.262, 5.7, 17.674], [1.225, 3.731, 20.064], [4.064, 1.902, 23.363], [7.932, 0.139, 17.806], [6.662, 7.143, 20.126], [0.064, 8.907, 21.774], [5.313, 5.408, 21.779], [6.645, 5.565, 18.008], [0.111, 3.654, 23.729], [2.918, 3.654, 23.784], [3.827, 5.075, 18.596], [1.04, 1.959, 18.078], [10.147, 2.057, 19.57], [9.187, 3.861, 19.504], [6.728, 0.152, 22.263], [6.491, 0.137, 20.18], [8.652, 2.027, 17.955], [2.871, 3.598, 16.349], [2.919, 0.152, 23.785], [2.632, 7.095, 18.46], [0.064, 1.908, 21.772], [2.592, 8.903, 21.97], [1.276, 0.166, 20.134], [9.315, 5.403, 23.359], [6.727, 3.653, 22.262], [5.312, 1.908, 21.778], [2.415, 3.659, 18.272], [3.214, 0.21, 16.517], [2.918, 7.152, 23.784], [10.391, 8.955, 19.567], [2.591, 5.403, 21.972], [7.935, 10.474, 15.878], [3.771, 7.744, 16.911], [5.342, 9.415, 15.093], [4.073, 10.02, 19.032], [9.382, 3.818, 15.742], [6.513, 8.906, 18.062], [7.245, 8.978, 14.819], [7.953, 3.215, 13.963], [5.348, 5.859, 15.688], [0.981, 4.706, 15.399], [4.713, 2.151, 15.726], [4.84, 9.556, 16.954], [7.654, 0.142, 11.38], [3.015, 8.918, 14.599], [10.158, 8.623, 11.988], [7.403, 7.34, 15.956], [8.595, 6.279, 12.175]]}, "structure_after_r2SCAN": {"cell_angstrom": [10.5, 10.5, 29.0], "elements": "O O Si Si O O O O O Si O O O Si Si Si O O Si O Si O O Si O Si O Si O O O O O O O Si Si O Si O Si Si Si O O O Si Si O Si O O O O Si O O Si O O O O O O Si O O O O O Si O Hf O O O O Hf Hf Hf O O O O O Hf O Hf O Hf O O O O Hf Hf O O Hf O O O Hf Hf Hf O O O O Hf O O Hf O O Hf Hf O O O O O O O O Hf O Hf O O O O Hf O O O Hf Hf O Hf O O Hf O O O O O O O Sc Sr Sr Sr Sr Sc Sr Sr O O O", "tags": "01011100010100111110101100111011011000000010000101000001101110110101001122121222111121212111222212121112122211222112112212211112111212212221121211111111111111111", "positions_angstrom": [[4.548, 9.423, 6.255], [9.855, 3.419, 9.308], [1.286, 8.733, 8.864], [0.507, 2.367, 9.787], [5.584, 10.386, 11.978], [3.721, 0.613, 10.329], [8.358, 1.677, 8.425], [8.595, 7.397, 7.718], [8.01, 4.345, 7.53], [4.486, 6.828, 10.21], [7.079, 8.586, 5.765], [10.439, 1.302, 10.874], [4.397, 6.359, 8.642], [4.321, 5.8, 7.145], [1.351, 9.04, 11.96], [4.362, 9.801, 11.185], [8.606, 8.219, 10.181], [3.835, 6.616, 13.74], [8.73, 5.104, 11.17], [0.946, 1.65, 8.407], [9.358, 7.2, 9.129], [2.76, 8.645, 8.176], [6.058, 1.348, 9.686], [5.786, 4.273, 11.445], [8.089, 6.135, 5.539], [7.242, 4.876, 6.186], [3.099, 6.551, 11.025], [4.472, 1.908, 9.739], [4.807, 8.43, 10.296], [6.336, 0.711, 5.283], [1.104, 10.441, 12.886], [1.61, 7.634, 12.942], [6.229, 2.314, 7.322], [1.888, 5.017, 12.742], [0.92, 2.546, 13.018], [0.662, 1.818, 6.796], [0.393, 9.435, 6.189], [3.767, 2.085, 8.257], [6.037, 2.273, 5.725], [2.039, 2.406, 6.22], [8.977, 3.139, 7.994], [6.831, 1.205, 8.323], [0.106, 1.184, 12.547], [0.237, 0.528, 5.89], [6.647, 10.227, 7.702], [4.456, 2.57, 5.584], [3.451, 2.866, 6.839], [8.785, 7.975, 11.838], [1.895, 8.942, 5.747], [1.018, 3.852, 12.051], [9.952, 2.892, 6.711], [6.951, 3.549, 5.213], [3.434, 4.455, 7.122], [9.718, 8.455, 5.596], [8.378, 7.651, 6.131], [4.782, 3.31, 10.505], [1.573, 3.312, 10.595], [3.227, 8.516, 6.602], [7.444, 4.097, 11.132], [9.966, 4.311, 11.87], [9.099, 1.095, 13.058], [3.613, 6.975, 6.275], [5.558, 5.82, 10.928], [3.094, 9.284, 12.059], [6.135, 9.835, 6.204], [9.039, 5.736, 9.72], [0.512, 7.299, 9.04], [7.753, 8.838, 12.664], [0.296, 9.447, 7.802], [5.799, 5.492, 6.579], [2.735, 6.47, 12.621], [1.371, 9.356, 10.319], [1.598, 0.95, 21.798], [5.433, 9.704, 21.318], [4.2, 8.023, 19.405], [0.23, 0.954, 23.27], [9.249, 9.75, 17.499], [9.435, 2.7, 22.898], [1.598, 7.95, 21.796], [9.435, 9.698, 22.9], [3.606, 2.942, 18.334], [5.628, 3.902, 12.971], [1.588, 9.699, 17.702], [6.014, 1.844, 17.298], [5.478, 7.953, 23.276], [8.091, 8.038, 17.665], [8.29, 0.95, 23.326], [5.49, 6.273, 19.179], [2.71, 2.7, 21.514], [10.439, 6.29, 19.138], [6.192, 4.346, 19.466], [6.481, 4.387, 15.877], [0.231, 7.953, 23.271], [8.29, 4.45, 23.325], [4.183, 9.699, 22.902], [6.847, 7.95, 21.803], [9.391, 8.021, 19.346], [0.183, 6.206, 21.313], [2.404, 1.14, 17.838], [7.958, 2.7, 21.514], [1.408, 7.968, 19.679], [9.384, 0.989, 19.272], [8.082, 4.712, 17.058], [1.598, 4.45, 21.797], [5.472, 9.589, 19.331], [8.29, 7.949, 23.327], [5.479, 0.952, 23.275], [7.959, 6.201, 21.513], [1.366, 6.376, 17.564], [5.408, 2.504, 19.057], [7.961, 9.699, 21.514], [5.479, 4.452, 23.277], [4.182, 6.2, 22.903], [9.318, 6.444, 17.308], [1.283, 4.533, 19.61], [4.183, 2.699, 22.903], [7.958, 0.902, 17.623], [6.736, 7.944, 19.671], [0.184, 9.704, 21.314], [5.432, 6.205, 21.319], [6.712, 6.416, 17.622], [0.23, 4.451, 23.269], [3.038, 4.451, 23.325], [3.862, 5.879, 18.101], [1.05, 2.714, 17.663], [10.202, 2.859, 19.172], [9.229, 4.67, 19.175], [6.848, 0.949, 21.803], [6.615, 0.917, 19.677], [8.603, 2.811, 17.696], [2.455, 4.472, 15.864], [3.038, 0.95, 23.325], [2.732, 7.871, 18.051], [0.183, 2.705, 21.312], [2.712, 9.7, 21.51], [1.429, 0.931, 19.67], [9.434, 6.2, 22.899], [6.846, 4.45, 21.803], [5.432, 2.705, 21.319], [2.382, 4.479, 17.784], [3.346, 1.009, 16.007], [3.037, 7.95, 23.324], [10.549, 9.763, 19.143], [2.71, 6.2, 21.512], [7.824, 11.316, 15.623], [3.924, 8.584, 16.648], [5.523, 9.691, 14.776], [4.159, 10.91, 18.618], [9.194, 4.478, 15.478], [6.581, 9.649, 17.646], [7.481, 9.657, 14.537], [7.865, 2.967, 14.249], [5.62, 6.819, 15.37], [0.487, 5.836, 15.228], [4.362, 3.318, 15.068], [5.079, 10.558, 16.477], [7.756, 0.246, 11.198], [3.101, 9.404, 14.475], [10.217, 8.626, 12.027], [7.789, 8.081, 15.642], [8.567, 6.39, 12.165]]}, "run_times": ["melt and quench of 2 cells with the learned potential PET-MAD, 64 runs (161 atoms): 1,983 to 5,101 s each on 4 vCPUs (AMD EPYC, Intel Xeon).", "r²SCAN relaxation, 127 runs (161 atoms): 94 to 748 s each on 16 vCPUs (AMD EPYC, Intel Xeon).", "HSE06 single point, 4 runs (161 atoms): 388 to 964 s each on 16 vCPUs (AMD EPYC, Intel Xeon)."]}